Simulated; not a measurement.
{"formula": "YTaO4", "space_group": "I4_1/a", "property": "surface energy and band edges", "of": {"face": "(1 1 2)", "termination": "O, with 2 O at 1.10 Å beneath it as cut"}, "method": {"name": "r²SCAN on a slab, with HSE06 for the band edges that are marked so", "program": "dft", "known_error": "In our tests on ten faces, ionisation energies were on average 0.4 eV off in HSE06 and 0.8 in r²SCAN, and up to 1.1 and 1.7 too low (MgO), and seven faces' affinities 0.3 and 0.4 eV off on average, and up to 0.9 and 1.2; the surface energy is untested."}, "notes": ["The band edges are the crystal's own, and leave out the face's states in the gap.", "The cut isn't flat, but goes round some atoms.", "The cut breaks 16.5 Y–O (2.34 to 2.37 Å) bonds per nm², for the two new faces together.", "The slab is bare and stoichiometric. A learned potential (PET-OMat) chose its cut and starting positions, from which r²SCAN relaxed it, with its middle held. A reconstruction may have been missed.", "The values leave out spin–orbit coupling.", "The remaining notes are on the crystal's structure and ground state.", "In a wide-gap oxide of Ti, V, Nb, Ta, Mo or W, the gap in r²SCAN is typically 0 to 15% below the measured edge of absorption, by our tests."], "caution": "The crystal's structure or ground state is in some doubt; see the notes after the results.", "structure": {"origin_choice": 2, "cell": {"a": 5.198, "c": 10.96}, "sites": [["Y", "4a", 0, 0.25, 0.125], ["Ta", "4b", 0, 0.25, 0.625], ["O", "16f", 0.1793, 0.0015, 0.7156]], "relaxed_in": "r²SCAN", "starting_structure": "a guess, made by putting other elements into another crystal's structure, and relaxing or resizing it with learned potentials", "slab": {"atoms": 72, "thickness_A": 18.3, "surface_cell": {"a": 6.6, "b": 7.35, "gamma": 90.0}}}, "values": {"surface_energy_J_per_m2": 1.26, "ionisation_energy_eV": 7.85, "electron_affinity_eV": 2.88, "ionisation_energy_hse06_eV": 8.58, "electron_affinity_hse06_eV": 2.5, "gap_at_face_eV": 4.53, "filled_surface_states_above_valence_top_eV": 0.44, "tensile_surface_stress_averaged_over_directions_N_per_m": 1.3, "outer_atoms_move_out_from_slab_middle_A": {"O": -0.11}}, "ground_state": {"method": "r²SCAN", "program": "dft", "energy_above_hull_meV_per_atom": 15, "magnetic_order": "none"}, "notes_on_the_results": {"notes": ["The remaining notes are on the crystal's structure and ground state.", "The crystal lies 15 meV per atom above another structure of this formula, a measured one (COD 1535553) in space group P2/c."]}, "run_times": {"this_property": ["The learned potential PET-OMat, first guess at the structure, which DFT may not use (12 atoms): 11 s on 4 vCPUs (AMD EPYC).", "The learned potential PET-OMat, screening and relaxations of candidate slabs, 3 runs (at most 128 atoms): from 88 s (1 face) to 12 min (13 faces) on 16 vCPUs (AMD EPYC), summing to 16 min.", "r²SCAN relaxation in a fixed cell, 6 runs (cell with vacuum): from 9 s (24 atoms, 16 k-points, 5 steps) to 38 s (60 atoms, 12 k-points, 7 steps) on 16 vCPUs (AMD EPYC), summing to 2.5 min.", "r²SCAN single point, 6 runs: from 11 s (12 atoms, 80 k-points) to 25 s (24 atoms, 16 k-points, cell with vacuum) on 4 vCPUs (AMD EPYC), summing to 98 s.", "r²SCAN single point, 6 runs (cell with vacuum): from 10 s (48 atoms, 4 k-points) to 28 s (72 atoms, 12 k-points) on 16 vCPUs (AMD EPYC), summing to 1.8 min.", "r²SCAN single point with band energies, 3 runs (cell with vacuum): from 22 s (36 atoms, 16 k-points, bands at 38 k-points) to 53 s (72 atoms, 12 k-points, bands at 20 k-points) on 16 vCPUs (AMD EPYC), summing to 2.0 min.", "r²SCAN single point with band energies, 2 runs (12 atoms, bands at 1 k-point): 6 s (32 k-points) and 6 s (4×4×4 k-mesh) on 4 vCPUs (AMD EPYC).", "HSE06 single point with band energies (12 atoms, 32 k-points, bands at 4 k-points): 9 s on 16 vCPUs (AMD EPYC).", "HSE06 single point, 3 runs (cell with vacuum): from 19 s (24 atoms, 9 k-points) to 61 s (48 atoms, 4 k-points) on 16 vCPUs (AMD EPYC), summing to 2.0 min.", "Together these used 6.8 vCPU-hours.", "These runs were for 3 cuts of its faces together."]}}